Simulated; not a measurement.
{"formula": "RbSn2Br5", "space_group": "I4/mcm", "property": "relaxed structure and ground state", "method": {"name": "RPBE", "program": "dft", "in_general": "The crystal is relaxed with density functional theory in a plane-wave PAW code, using RPBE, a GGA functional, with spin. DFT starts from a learned potential's guess (PET-MAD or PET-OMat) where that lies near the starting structure, and from the starting structure too where the guess goes far. A few collinear magnetic orders are tried wherever a moment survives, and the relaxation keeps the starting symmetry unless such an order lowers it. All this is at 0 K, for perfectly ordered crystals, without zero-point energy, spin–orbit coupling, a Hubbard U or long-range dispersion forces."}, "values": {"volume_Å3_per_atom": 41.45, "density_g_per_cm3": 3.62, "formation_energy_eV_per_atom": -1.038, "band_gap_eV": 2.62, "least_direct_gap_eV": 2.7, "magnetic_order": "none"}, "structure": {"cell": {"a": 9.048, "c": 16.201}, "sites": [["Rb", "4a", 0, 0, 0.25], ["Sn", "8h", 0.2004, 0.7004, 0], ["Br", "4c", 0, 0, 0], ["Br", "16l", 0.1619, 0.6619, 0.3724]], "relaxed_in": "RPBE", "starting_structure": "a calculated one from the Materials Project", "before_relaxation": {"space_group": "I4/mcm", "cell": {"a": 8.472, "c": 15.096}, "sites": [["Rb", "4a", 0, 0, 0.25], ["Sn", "8h", 0.1815, 0.6815, 0], ["Br", "4c", 0, 0, 0], ["Br", "16l", 0.1631, 0.6631, 0.3672]]}}, "notes_on_the_results": {"notes": ["Relaxed RbSn₂Br₅: space group I4/mcm, 16 atoms in the primitive cell, 41.45 Å³ per atom, 3.62 g/cm³", "Neighbours: Rb has 10 Br (8 at 3.93 and 2 at 4.05 Å). Sn has 4 Br (2 at 2.72 and 2 at 3.26 Å, the nearest two 99° apart) [SnBr₄, all to one side, with angles of 83, 99 and 158°; 4 more Br at 3.89 Å]. Br1 has 4 Sn at 3.26 Å and 2 Rb at 4.05 Å. Br2 has 1 Sn at 2.72 Å and 2 Rb at 3.93 Å.", "Formation energy: −1.038 eV per atom, from bcc Rb (space group Im-3m), grey Sn (space group Fd-3m) and solid Br₂ (space group Cmce).", "Magnetism: no moments survive from a start with parallel spins.", "Band gap (RPBE): 2.62 eV, indirect, from a point near k = (0.29, 0.27, 1) to Γ. The least direct gap is 2.70 eV, at a point near k = (0.23, 0.23, 1). Here k is in the reciprocal axes of the conventional cell."]}, "run_times": {"this_calculation": ["RPBE single point (16 atoms, 16 k-points, spin-polarised): 9 s on 4 vCPUs (AMD EPYC).", "RPBE relaxation, 2 runs (16 atoms, 16 k-points): 15 s (6 steps) and 18 s (5 steps) on 4 vCPUs (AMD EPYC).", "RPBE relaxation (16 atoms, 75 k-points, 2 steps): 8 s on 16 vCPUs (AMD EPYC).", "RPBE single point with band energies, 3 runs (16 atoms, 16 k-points): from 15 s (bands at 15 k-points) to 49 s (bands at 36 k-points) on 4 vCPUs, summing to 83 s.", "Together these used 10 vCPU-minutes."]}}